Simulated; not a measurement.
{"formula": "HfMnAu4", "space_group": "P4/mmm", "property": "magnetic moments under pressure", "method": {"name": "r²SCAN, from cells of slightly less and more volume with the shape and atoms relaxed, at 0 K", "program": "dft", "known_error": "In our tests of r²SCAN on three strongly magnetic metals, the net moment's fall with pressure was within 12% of the measured one in two of them, but three times too small in YFe₂, and in 29 crystals whose d ln m/d ln V was 1 or more, another meta-GGA found no magnetic order in half, and typically differed by a factor of two in the rest."}, "notes": ["The values leave out spin–orbit coupling.", "The remaining notes are on the crystal's structure and ground state.", "r²SCAN can give a metal moments that are too large, or that the real one lacks, and can choose the wrong order."], "values": {"log_moment_slope_with_log_volume": 0.34, "hydrostatic_bulk_modulus_GPa": 148}, "structure": {"cell": {"a": 3.488, "c": 8.725}, "sites": [["Hf", "1a", 0, 0, 0], ["Mn", "1d", 0.5, 0.5, 0.5], ["Au", "2g", 0, 0, 0.3399], ["Au", "2h", 0.5, 0.5, 0.1682]], "relaxed_in": "r²SCAN", "starting_structure": "a calculated one from the Open Quantum Materials Database"}, "ground_state": {"method": "r²SCAN", "program": "dft", "energy_above_hull_meV_per_atom": 24, "magnetic_order": "ferromagnetic"}, "notes_on_the_results": {"notes": ["With 2% less and more volume (steps of 0.02 in ln V), and the shape and atoms relaxed, in the same magnetic order, the pressure changes by +3.11 and −2.80 GPa, which is a bulk modulus of 148 GPa. Each 1% of volume changes a by 0.37% and c by 0.25%.", "The integral of the spin density's size, which is 0.82 μB per atom, changes by −0.68% when squeezed and by +0.67% when stretched, so d ln m/d ln V is 0.34. The net moment changes by −0.016 and +0.015 μB per formula unit.", "The remaining notes are on the crystal's structure and ground state.", "The crystal lies 24 meV per atom above another structure of this formula, one built by analogy with a form of LiHfAu₄, in space group C2/m."]}, "run_times": {"this_property": ["r²SCAN relaxation in a fixed cell, 5 runs (6 atoms, 784 k-points, spin-polarised): from 12 s (1 step) to 28 s (4 steps) on 16 vCPUs (Intel Xeon), summing to 95 s."]}}